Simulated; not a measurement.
{"series": "Loss of NH2 from MMe(NH2)3 as a radical, in the gas", "what_changes": "the central atom, M", "about": "These values are gathered from the members' own records, and the series may have further members that aren't given here. A pair of members is compared in the methods that have both. The methods disagree on it if two put it in opposite orders, each by more than any stated margin, and it's otherwise too close to tell if one is within that margin. Signs are counted likewise. A percentage is null where the mean size is within the margin. Agreement between methods doesn't show that they're right.", "quantities": [{"quantity": "the reaction's enthalpy at 298 K, in kJ/mol", "methods_and_checks": ["Single points, in Gaussian bases, on PBE0-D3(BJ) structures, with shared vibrational and spin–orbit terms. CCSD(T) is in a triple-zeta basis, with MP2's correction to quadruple zeta. A member may never have been made. The check that follows covers only the members that are marked as within it. On 36 measured main-group bond enthalpies (nearly all to H, halogens or alkyls, and none of them to Ga or In), ωB97M-V is off by a mean of 10 kJ/mol (3.1%), and passes the marks that were set beforehand."], "members": [{"member": "SiMe(NH2)3", "ωB97M-V": 474.5, "PBE0-D3(BJ)": 447.3, "r²SCAN-D4": 437.6, "ωB97M(2)": 473.9, "CCSD(T)": 466.6}, {"member": "GeMe(NH2)3", "ωB97M-V": 366.5, "PBE0-D3(BJ)": 353.7, "r²SCAN-D4": 339.6, "ωB97M(2)": 376.1, "CCSD(T)": 372.8}, {"member": "SnMe(NH2)3", "ωB97M-V": 312.2, "PBE0-D3(BJ)": 297.1, "r²SCAN-D4": 281.7, "ωB97M(2)": 319.3, "CCSD(T)": 314.5}], "agreement": {"margin": 4.0, "all methods": {"on_each_member's_sign": {"agree": 3, "disagree": 0}, "on_each_pair's_order": {"agree": 3, "disagree": 0}}, "PBE0-D3(BJ) against ωB97M-V": {"on_each_member's_sign": {"agree": 3, "disagree": 0}, "on_each_pair's_order": {"agree": 3, "disagree": 0}, "mean_difference": -18.4, "mean_absolute_difference_as_percent_of_the_mean_size": 4.8, "mean_absolute_difference_in_changes_between_members_as_percent_of_their_mean_size": 8.9}, "r²SCAN-D4 against ωB97M-V": {"on_each_member's_sign": {"agree": 3, "disagree": 0}, "on_each_pair's_order": {"agree": 3, "disagree": 0}, "mean_difference": -31.4, "mean_absolute_difference_as_percent_of_the_mean_size": 8.2, "mean_absolute_difference_in_changes_between_members_as_percent_of_their_mean_size": 6.2}, "ωB97M(2) against ωB97M-V": {"on_each_member's_sign": {"agree": 3, "disagree": 0}, "on_each_pair's_order": {"agree": 3, "disagree": 0}, "mean_difference": 5.37, "mean_absolute_difference_as_percent_of_the_mean_size": 1.5, "mean_absolute_difference_in_changes_between_members_as_percent_of_their_mean_size": 6.3}, "CCSD(T) against ωB97M-V": {"on_each_member's_sign": {"agree": 3, "disagree": 0}, "on_each_pair's_order": {"agree": 3, "disagree": 0}, "mean_difference": 0.233, "mean_absolute_difference_as_percent_of_the_mean_size": 1.4, "mean_absolute_difference_in_changes_between_members_as_percent_of_their_mean_size": 8.7}}}, {"quantity": "the length of the bond that breaks, in Å", "methods_and_checks": ["Relaxed in PBE0-D3(BJ), in the DFT code. On 33 measured gas-phase bond lengths, PBE0-D3(BJ) is off by a mean of 0.009 Å (0.5%), and passes the marks that were set beforehand."], "members": [{"member": "SiMe(NH2)3", "PBE0-D3(BJ)": 1.723}, {"member": "GeMe(NH2)3", "PBE0-D3(BJ)": 1.836}, {"member": "SnMe(NH2)3", "PBE0-D3(BJ)": 2.032}]}]}